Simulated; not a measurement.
{"formula": "NaSr3Y(PO4)3F", "space_group": "P-3", "property": "Bader charges", "method": {"name": "r²SCAN, with Bader's analysis of the density", "program": "our DFT code", "known_error": "In our tests on over 100 crystals, our DFT code's and VASP's mean charges of an element differed by 0.01 e in the median, and by about 0.3 e at most, in perchlorates, where our DFT code's match a calculation with all the electrons."}, "notes": ["A Bader charge is not an oxidation state: in a salt it's usually smaller, and in an alloy it also counts how the atoms share the space.", "Our own script averages the atoms' charges, and gives any maximum of the density on a bond between two like atoms of a non-metal or metalloid to those atoms.", "The remaining notes are on the crystal's structure and ground state.", "The gap in r²SCAN is typically 20 to 30% too narrow, by our tests."], "values": {"mean_charges_e": {"Na": 0.9, "Sr": 1.69, "Y": 2.34, "P": 3.86, "O": -1.59, "F": -0.86}, "mean_basin_volumes_Å3": {"Na": 8.9, "Sr": 16.7, "Y": 12.1, "P": 2.8, "O": 15.3, "F": 17.1}}, "structure": {"cell": {"a": 9.524, "c": 7.118}, "sites": [["Na", "2d", "1/3", "2/3", 0.0241], ["Sr", "6g", 0.0218, 0.2595, 0.2397], ["Y", "2d", "1/3", "2/3", 0.5241], ["P", "6g", 0.031, 0.407, 0.7386], ["O", "6g", 0.0438, 0.3035, 0.8953], ["O", "6g", 0.1075, 0.3803, 0.5595], ["O", "6g", 0.1332, 0.5907, 0.7766], ["O", "6g", 0.1489, 0.6446, 0.2873], ["F", "2c", 0, 0, 0.2888]], "relaxed_in": "r²SCAN", "starting_structure": "a calculated one from the Materials Cloud three-dimensional crystals database, as copied in the data set Massive Atomic Diversity"}, "ground_state": {"method": "r²SCAN", "program": "our DFT code", "energy_above_hull_meV_per_atom": 0, "magnetic_order": "none"}, "run_times": {"this_property": ["Our DFT code, r²SCAN single point with Bader charges (42 atoms, 96 k-points): 32 s on 16 vCPUs (AMD EPYC)."]}}